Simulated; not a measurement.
{"formula": "Sr5In4Sn", "space_group": "P4/mmm", "property": "Bader charges", "method": {"name": "r²SCAN, with Bader's analysis of the density", "program": "our DFT code", "known_error": "In our tests on over 100 crystals, our DFT code's and VASP's mean charges of an element differed by 0.01 e in the median, and by about 0.3 e at most, in perchlorates, where our DFT code's match a calculation with all the electrons."}, "notes": ["Sites are numbered by element in the order of the structure's list, and are given only where an element's atoms differ by 0.05 e or more.", "A Bader charge is not an oxidation state: in a salt it's usually smaller, and in an alloy it also counts how the atoms share the space.", "Our own script averages the atoms' charges, and gives any maximum of the density on a bond between two like atoms of a non-metal or metalloid to those atoms.", "Electrons between the atoms, as in an electride, count as an atom's unless the density has a maximum there.", "The values leave out spin–orbit coupling."], "structure": {"cell": {"a": 4.051, "c": 20.337}, "sites": [["Sr", "1a", 0, 0, 0], ["Sr", "2g", 0, 0, 0.1997], ["Sr", "2g", 0, 0, 0.4008], ["In", "2h", 0.5, 0.5, 0.1021], ["In", "2h", 0.5, 0.5, 0.2963], ["Sn", "1d", 0.5, 0.5, 0.5]], "relaxed_in": "r²SCAN", "starting_structure": "a calculated one from the Alexandria database"}, "values": {"mean_charges_e": {"Sr": 1.29, "In": -1.25, "Sn": -1.44}, "charges_of_unlike_sites_e": {"In1": -1.28, "In2": -1.21}, "mean_basin_volumes_Å3": {"Sr": 21.8, "In": 44.5, "Sn": 46.8}}, "ground_state": {"method": "r²SCAN", "program": "our DFT code", "energy_above_hull_meV_per_atom": 75, "magnetic_order": "none"}, "run_times": {"this_property": ["Our DFT code, r²SCAN single point with Bader charges (10 atoms, 288 k-points): 30 s on 4 vCPUs (AMD EPYC)."]}}